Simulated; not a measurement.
{"formula": "Ge3As2P", "space_group": "C2/m", "property": "Seebeck coefficient against doping and temperature", "of": {"carriers": "holes"}, "method": {"name": "Boltzmann equation at a constant relaxation time, on HSE06's bands with spin–orbit coupling, as our own script fitted them to its levels and r²SCAN's", "program": "The DFT code and BoltzTraP2 26.3.1", "known_error": "In our tests on 16 doped crystals with gaps under 1 eV in r²SCAN, it missed 66 measured coefficients by 20 μV/K in the median, and nine in ten by under 70. Our checks add no k-points between the lines that a note describes, so a value can occasionally be off by several times what they show, above all where many bands cross near an edge, as in a supercell."}, "notes": ["Each mass is that of one parabolic band with as many holes and the same conductivity or Seebeck coefficient. Those are of the holes alone, and count the undoped crystal's own among them.", "While one sign of carrier conducts, the coefficient depends on how the relaxation time changes with energy, and not on its length. The second set of values has scattering in proportion to the density of states, which in doped crystals missed measurements by more, nearly always falling short, and sometimes had the wrong sign.", "The highest power factor is sought among the dopings of 10¹⁷ to 10²¹ per cm³ that give the coefficient the carriers' own sign, and leave the Fermi level within 0.5 eV of the gap.", "Doping only moves the Fermi level in the static crystal's bands, which is crude at 10²¹ per cm³. Phonon drag and polarons are left out, and whether the crystal can be so doped or so heated isn't calculated."], "caution": "Some of these results are doubtful; see the notes after them.", "structure": {"cell": {"a": 15.843, "b": 3.729, "c": 9.525, "beta": 103.19}, "sites": [["Ge", "4i", 0.0681, 0, 0.0917], ["Ge", "4i", 0.2554, 0, 0.709], ["Ge", "4i", 0.3701, 0, 0.5745], ["As", "4i", 0.0331, 0, 0.3331], ["As", "4i", 0.3419, 0, 0.9566], ["P", "4i", 0.339, 0, 0.3226]], "relaxed_in": "r²SCAN+rVV10", "starting_structure": "a calculated one, made by putting other elements into a structure from the Materials Project or the Crystallography Open Database and relaxing it with the learned potential PET-OMat"}, "values": {"net_doping_per_cm3": [1e+18, 1e+19, 1e+20, 1e+21], "seebeck_coefficient_microvolt_per_K": {"300 K": [459, 265, 104, null], "600 K": [546, 350, 162, null], "900 K": [514, 390, 197, 46]}, "seebeck_coefficient_with_scattering_by_density_of_states_microvolt_per_K": {"300 K": [407, 213, 72, null], "600 K": [509, 313, 145, null], "900 K": [532, 369, 184, 6]}, "seebeck_coefficient_by_axis_microvolt_per_K": {"best conducting": {"300 K": [450, 256, 96, null], "600 K": [537, 340, 155, null], "900 K": [553, 383, 190, 42]}, "second": {"300 K": [508, 313, 130, null], "600 K": [580, 382, 184, null], "900 K": [508, 414, 216, 50]}, "third": {"300 K": [436, 237, 49, null], "600 K": [501, 304, 118, null], "900 K": [-78, 345, 172, 69]}}, "conductivity_over_relaxation_time_1e18_per_ohm_m_s": {"300 K": [0.077, 0.76, 6.6, null], "600 K": [0.066, 0.66, 6.1, null], "900 K": [0.067, 0.6, 5.8, 45]}, "conductivity_over_relaxation_time_by_axis_1e18_per_ohm_m_s": {"best conducting": {"300 K": [0.18, 1.8, 14, null], "600 K": [0.14, 1.4, 13, null], "900 K": [0.14, 1.3, 12, 81]}, "second": {"300 K": [0.039, 0.41, 5.1, null], "600 K": [0.048, 0.48, 5.1, null], "900 K": [0.056, 0.5, 5.1, 50]}, "third": {"300 K": [0.0094, 0.092, 0.56, null], "600 K": [0.006, 0.058, 0.43, null], "900 K": [0.0083, 0.045, 0.37, 3.0]}}, "undoped_seebeck_coefficient_microvolt_per_K": {"600 K": -12, "900 K": -37}, "undoped_seebeck_coefficient_with_scattering_by_density_of_states_microvolt_per_K": {"600 K": 228, "900 K": 265}, "undoped_seebeck_coefficient_by_axis_microvolt_per_K": {"best conducting": {"600 K": 551, "900 K": 343}, "second": {"600 K": -230, "900 K": -170}, "third": {"600 K": -918, "900 K": -699}}, "undoped_conductivity_over_relaxation_time_1e18_per_ohm_m_s": {"600 K": 0.00062, "900 K": 0.028}, "undoped_conductivity_over_relaxation_time_by_axis_1e18_per_ohm_m_s": {"best conducting": {"600 K": 0.00089, "900 K": 0.039}, "second": {"600 K": 0.00057, "900 K": 0.028}, "third": {"600 K": 0.00042, "900 K": 0.017}}, "undoped_carriers_of_each_sign_per_cm3": {"600 K": 4800000000000000.0, "900 K": 2.4e+17}, "fermi_level_below_the_valence_band_top_eV": {"300 K": [-0.08, -0.01, 0.08, null], "600 K": [-0.21, -0.09, 0.06, null], "900 K": [-0.36, -0.18, 0.02, 0.5]}, "conductivity_mass_in_electron_masses": {"300 K": [0.37, 0.37, 0.43, null], "600 K": [0.43, 0.43, 0.46, null], "900 K": [0.46, 0.47, 0.49, 0.63]}, "seebeck_mass_in_electron_masses": {"300 K": [0.77, 0.77, 0.81, null], "600 K": [0.76, 0.75, 0.74, null], "900 K": [0.7, 0.7, 0.67, 0.51]}, "highest_power_factor_over_relaxation_time_1e10_W_per_m_K2_s": {"300 K": 7.5, "600 K": 16, "900 K": 23}, "doping_at_that_power_factor_per_cm3": {"300 K": 6e+19, "600 K": 1e+20, "900 K": 1e+20}, "seebeck_coefficient_at_that_power_factor_microvolt_per_K": {"300 K": 138, "600 K": 165, "900 K": 172}, "gap_of_these_bands_eV": 0.98}, "ground_state": {"method": "r²SCAN+rVV10", "program": "dft", "energy_above_hull_meV_per_atom": 1, "magnetic_order": "none"}, "notes_on_the_results": {"notes": ["The bands are r²SCAN's, corrected by a fit to HSE06's own levels at 36 k-points. Near the edges the fit misses a point that is left out of it by about 7 meV, on average.", "The bands have a gap of 0.98 eV, against a gap of 0.68 eV in r²SCAN with spin–orbit coupling. HSE06 was made self-consistent on a thin k-mesh, which can widen a narrow gap by about 0.05 eV.", "Within 0.3 eV of their top, the valence bands have maxima at the zone-boundary point k = (1, 0, −0.5) (one valley). Here k is in the reciprocal axes of the conventional cell. Valleys with a barrier of under 15 meV between them count as one. Where two bands cross, the interpolation can make the crossing look like a valley.", "The sums count the calculated bands' states within 1.2 eV of the band edges, with BoltzTraP2's limit on the Fermi function's argument (fd._FD_XMAX) set to 60. For the second set, our script finds the mean squared velocity at each energy in bins of 0.005 meV, on up to eight randomly shifted k-meshes.", "BoltzTraP2 interpolated the bands from 1,335 k-points that symmetry leaves distinct, and misses further points near the edges by about 2 meV. The crystal's lattice planes lie up to 9.3 Å apart, so each k-point near a band edge was put on a line of 12 across the zone, at right angles to those planes. As a check, the sums were repeated with lines of half as many, and with a Fourier series that is smoother from one line to the next, each time with other random shifts. That changes the given tables of Seebeck coefficients and conductivities by 2% or less, with a coefficient's size taken as at least 86 μV/K and at most 500.", "The undoped crystal's own electrons and holes change the coefficient by 10 μV/K or more up to 10¹⁸ per cm³ at 900 K, and the second set's often at heavier doping and lower temperature too. Those values hang on the gap, and on giving electrons and holes the same relaxation time.", "The undoped values hang on the gap, and the coefficient above all on the assumption that electrons and holes have the same relaxation time. At 600 and 900 K the two sets disagree even in its sign, so the bands alone don't settle it. At 600 K they hold only for a perfect crystal, since a real one's defects can outnumber so few carriers. At 300 K so few carriers cross the gap that they aren't given.", "A null Seebeck coefficient at one doping is where the Fermi level would lie over 0.5 eV beyond the gap, which wasn't calculated.", "The values without an axis are for grains of all orientations side by side. In so low a symmetry the axes are the conductivity's principal ones, which are found anew at each doping and temperature. It can conduct under 5% as well along the third as it does at best, so the coefficient there is of little use, and a few carriers of the other sign can set it.", "The remaining notes are on the crystal's structure and ground state.", "At its size, the gap in r²SCAN+rVV10 is typically 20 to 40% too narrow, by our tests, and can be under half the real one."]}, "run_times": {"this_property": ["r²SCAN single point, 2 runs (12 atoms): 10 s (36 k-points) and 15 s (144 k-points) on 4 vCPUs (AMD EPYC).", "r²SCAN single point with band energies, 2 runs (12 atoms, 96 k-points): 8 s (bands at 39 k-points) and 20 s (bands at 139 k-points) on 16 vCPUs (AMD EPYC).", "r²SCAN single point with band energies (12 atoms, 96 k-points, bands at 20 k-points): 18 s on 4 vCPUs (AMD EPYC).", "r²SCAN+SOC single point with band energies, 12 runs (12 atoms, 81 k-points): from 9 s (bands at 6 k-points) to 38 s (bands at 66 k-points) on 16 vCPUs (AMD EPYC), summing to 4.8 min.", "Gaussian-process model of a hybrid's correction to the bands, 3 runs: 2 to 3 s each on 4 vCPUs (Intel Xeon), summing to 8 s.", "HSE06+SOC single point with band energies, 2 runs (12 atoms, 15 k-points, light settings): 81 s (bands at 12 k-points) and 2.4 min (bands at 18 k-points) on 16 vCPUs (AMD EPYC).", "r²SCAN+SOC single point with band energies, 8 runs (12 atoms, 81 k-points): from 49 s (bands at 97 k-points) to 1.8 min (bands at 96 k-points) on 16 vCPUs (Intel Xeon), summing to 10 min.", "BoltzTraP2, band interpolation and Boltzmann transport, 3 runs (12 atoms, 8 bands): from 28 s to 64 s (both of those: 1,335 irreducible k-points) on 4 vCPUs (AMD EPYC), summing to 2.3 min.", "BoltzTraP2, band interpolation and search for valleys (12 atoms, 8 bands, 568 irreducible k-points): 19 s on 4 vCPUs (AMD EPYC).", "Together these used 5.4 vCPU-hours."]}}